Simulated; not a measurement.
{"formula": "LiRhCd2", "space_group": "Fm-3m", "property": "relaxed structure and formation energy", "method": {"name": "r²SCAN", "program": "dft", "known_error": "On alloys and other crystals with few anions or none in our tests, it missed measured formation enthalpies by 0.05 eV per atom and volumes by 1.5% on average. Its competing phases and elements may have used any of our builds. Put on one zero, their energies agreed within 0.13 meV per atom in nine of ten, but about one magnetic run in fifty ended in another state."}, "notes": ["A learned potential took the relaxation's first steps, and DFT finished it. No distortion of lower symmetry was looked for, except any that an order of spins or orbitals brings, so the crystal may be unstable against one.", "The hull is built from a list of measured and predicted phases of these elements, in the same method. Most of those were relaxed by a learned potential and then loosely by DFT, which in a few left the potential's cell as it was.", "In our tests the cohesive energies of 22 transition metals missed by 0.4 eV per atom on average, and a compound carries its elements' errors in proportion.", "The states at the Fermi level are averaged over about 0.1 eV.", "The formation energy is relative to bcc Li, fcc Rh and hcp Cd.", "Our list of phases has no other structure of this formula, so none was compared.", "The relaxed crystal is itself among the listed phases, one from the Materials Project."], "structure": {"cell": {"a": 6.419}, "sites": [["Li", "4a", 0, 0, 0], ["Rh", "4b", 0.5, 0.5, 0.5], ["Cd", "8c", 0.25, 0.25, 0.25]], "relaxed_in": "r²SCAN", "before_relaxation": {"source": "a calculated one from the Open Quantum Materials Database", "space_group": "Fm-3m", "cell": {"a": 6.463}, "sites": [["Li", "4a", 0, 0, 0], ["Rh", "4b", 0.5, 0.5, 0.5], ["Cd", "8c", 0.25, 0.25, 0.25]]}}, "values": {"formation_energy_eV_per_atom": -0.288, "energy_above_hull_meV_per_atom": 0, "cohesive_energy_eV_per_atom": 2.58, "band_gap_eV": 0.0, "states_at_fermi_level_per_eV_per_atom": 0.33, "unenhanced_sommerfeld_coefficient_mJ_per_K2_per_mol_of_atoms": 0.78, "density_g_per_cm3": 8.41, "volume_Å3_per_atom": 16.53, "magnetic_order": "none", "dimensions_of_bonding": 3, "is_polar": false, "nearest_neighbours_Å": {"Li–Cd": 2.78, "Rh–Cd": 2.78}, "neighbours": {"Li": "8 Cd at 2.78 Å and 6 Rh at 3.21 Å", "Rh": "8 Cd at 2.78 Å and 6 Li at 3.21 Å", "Cd": "4 Li at 2.78 Å, 4 Rh at 2.78 Å and 6 Cd at 3.21 Å"}, "lowest_mixture_of_other_formulas": [{"formula": "Li2RhCd3", "space_group": "P-3m1", "share_of_atoms": 0.6, "formation_energy_eV_per_atom": -0.27, "structure_is_by_analogy": true}, {"formula": "LiRh3Cd4", "space_group": "P4/mmm", "share_of_atoms": 0.4, "formation_energy_eV_per_atom": -0.24, "structure_is_by_analogy": true}], "energy_above_that_mixture_meV_per_atom": -30}, "notes_on_the_results": {"notes": ["No lower state came from starting with parallel or opposed spins."]}, "run_times": {"relaxation_and_ground_state": ["The learned potential PET-MAD, first guess at the structure, which DFT may not use (4 atoms): 12 s on 4 vCPUs (Intel Xeon).", "r²SCAN single point, 7 runs: from 4 s (4 atoms, 8×8×8 k-mesh, spin-polarised, light settings) to 15 s (8 atoms, 256 k-points, spin-polarised, light settings) on 4 vCPUs (Intel Xeon), summing to 59 s.", "r²SCAN relaxation, 2 runs (4 atoms, 4 steps): 13 s (8×8×8 k-mesh) and 14 s (15×15×15 k-mesh) on 4 vCPUs (Intel Xeon).", "r²SCAN single point with band energies (4 atoms, 9×9×9 k-mesh, bands at 132 k-points): 10 s on 4 vCPUs (Intel Xeon).", "Together these used 7.2 vCPU-minutes."]}}